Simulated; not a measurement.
{"fragment": "Al(EtCp)", "formula": "AlC7H9", "abbreviations": {"EtCp": "ethylcyclopentadienyl, C7H9"}, "face": "CoAl(110)", "about": "Part of a network of reactions for the thermal atomic layer deposition of CoAl on itself. The slab was cut from the crystal at rev-vdW-DF2's lattice (a = 2.839 Å), and is 6.2 Å thick, with its lowest 50% of atoms held and Al and Co outermost. It's the face that NiAl and RhAl have lowest in rev-vdW-DF2, and its surface energy is 5% above that of CoAl's own lowest, (210), at the middle of the film's range of chemical potentials. In rev-vdW-DF2's tests of this slab with Cl, CO and an adatom, a finer k-mesh than the energies' moved an energy of adsorption by up to 0.02 eV (0.8%), a wider cell (where the site was the same) by 0.006 eV (0.3%), and more held layers by 0.04 eV (1.9%), where the percentages are of those energies' mean size. The clean slab has no moment in rev-vdW-DF2, but r²SCAN+rVV10 has a magnetic state that is 41 meV an atom lower, which isn't used.", "method": "Plane-wave PAW DFT. rev-vdW-DF2 made the structures and vibrations, from starts that learned potentials proposed, and r²SCAN+rVV10, optB88-vdW and RPBE are single points on those structures. optB88-vdW is close kin to rev-vdW-DF2, so their agreement shows little, and RPBE has no dispersion, so it binds large fragments too weakly. A star marks what is adsorbed. Each fragment is alone in its cell on a clean face, where a film that grows is crowded and rough. Energies are electronic, with no zero-point energy unless they say so. The slab is Al32Co32, with its lowest 32 atoms held, in a cell of 0.91 nm² by 25 Å, with a dipole correction. Its k-mesh is 2×2 shifted for structures and 3×3 shifted for energies, which are extrapolated from a Gaussian smearing of 0.2 eV. Each energy had a search for lower electronic states. rev-vdW-DF2's also tested for a magnet, and the other methods have spin only where it found one. Free molecules and solids were relaxed in rev-vdW-DF2 too, in cells and meshes of their own, and each method has one cutoff for them and the slab. Atoms count as bonded within 1.22 times the sum of their covalent radii plus 0.1 Å, and hollows of different stacking aren't told apart. Wavenumbers are with the slab held still, so by the reduced mass the stretch of a bond to one of its atoms is too low, by up to about half where that atom is much the lighter.", "search": "The learned potential PET-MAD relaxed 112 starts, which were made by docking it at random sites. It then tried 96 changes to the lowest. Another learned potential relaxed 144 more starts. DFT relaxed 4 of the proposed structures.", "known_errors": ["Against 9 binding energies of H, O and small molecules on Ru, Rh and Ir, derived from measurements, the mean absolute error was 0.33 eV (29% of the mean size) in rev-vdW-DF2, 0.49 (43%) in r²SCAN+rVV10, 0.33 (29%) in optB88-vdW and 0.29 (25%) in RPBE. In rev-vdW-DF2, all of them were too strong. RPBE's error is mostly that of NH₃ and two alkanes, which it binds too weakly or not at all. In rev-vdW-DF2, 7 differences between them of over 0.2 eV (0.61 on average) were 25% off, and 100% had the right sign. So rev-vdW-DF2 missed our pass mark (0.2 eV and 25%, with differences under 50% off and 85% right in sign). Trends between faces are barely tested. No measured case had a halogen, a precursor or a large ligand, or was on Mo or a compound.", "In all 26 whole reactions that were checked against tabulated enthalpies (of metal halides, carbonyls and RuO₄), all four methods put the way from the gaseous precursor to the film too far uphill, by a mean 1.6 to 1.9 eV a molecule (47% to 57% of the mean size). Their spread doesn't show this error, and how it's shared among the steps is unknown.", "A random 75 early fragments were searched again, about three times as hard and from another seed. In rev-vdW-DF2 that found a state over 0.1 eV lower (3% of a mean formation energy) in 6 of them, by at most 0.8 eV. The larger ones among them had had about 50 to 65 starts on PET-MAD, where later ones have 112."], "first_starts_that_became_something_else_on_PET-MAD": {"Al(cyclo[CCHCH(CH2CH3)CHCH])*": 1}, "adsorption_energy_eV": {"reaction": "Al(EtCp)(g) → Al(EtCp)*", "rev-vdW-DF2": -3.2, "r²SCAN+rVV10": -3.7, "optB88-vdW": -3.17, "RPBE": -2.26, "range": "1.44 eV, 47% of their mean size (0.53 eV without RPBE)", "signs": "agree"}, "formation_energy_eV": {"reaction": "Al(solid) + 7 CH4(g) → Al(EtCp)* + 9.5 H2(g)", "rev-vdW-DF2": 4.65, "r²SCAN+rVV10": 5.34, "optB88-vdW": 4.55, "RPBE": 6.45, "range": "1.90 eV, 36% of their mean size (0.79 eV without RPBE)", "signs": "agree"}, "desorption": {"about": "Whole, by detailed balance with an ideal gas, assuming that every collision sticks with no barrier, on 15 sites a nm². It may react sooner. The adsorbate's atoms vibrate harmonically on a rigid slab, with imaginary modes and those under 50 cm⁻¹ raised to that, which understates the entropy of what is loosely bound.", "°C": [200, 300, 400], "rev-vdW-DF2_zero_point_change_on_adsorbing_eV": 0.04, "free_energy_of_adsorption_at_10_Pa_eV": {"rev-vdW-DF2": [-1.8, -1.53, -1.25], "r²SCAN+rVV10": [-2.31, -2.03, -1.76], "optB88-vdW": [-1.78, -1.5, -1.23], "RPBE": [-0.86, -0.58, -0.31]}, "log10_rate_constant_per_s": {"rev-vdW-DF2": [-15.4, -9.6, -5.6], "r²SCAN+rVV10": [-20.7, -14.0, -9.3], "optB88-vdW": [-15.1, -9.4, -5.4], "RPBE": [-5.3, -1.3, 1.5], "range": [15.4, 12.7, 10.8], "range_without_RPBE": [5.6, 4.6, 3.9]}}, "in_rev-vdW-DF2": {"bonded": "Al to 2 Al and 2 Co", "bonds_to_the_slab_Å": {"Al1–Co(s)": [2.38, 2.41], "Al1–Al(s)": [2.79, 2.81]}, "own_bonds_Å": {"C2–C6": 1.53, "Al1–C9": 2.29, "C6–C9": 1.5, "Al1–C10": 2.26, "C9–C10": 1.43, "Al1–C12": 2.24, "C10–C12": 1.43, "Al1–C14": 2.22, "C12–C14": 1.42, "Al1–C16": 2.24, "C9–C16": 1.43, "C14–C16": 1.43}, "bader_charge_e": 0.78, "bader_charges_e": {"Al1": 1.56, "C2": 0.02, "C6": 0.06, "C9": -0.17, "C10": -0.23, "C12": -0.22, "C14": -0.23, "C16": -0.25}, "work_function_eV": {"clean": 5.0, "with_it": 4.12}, "d_band_centre_of_the_bonded_atoms_when_clean_eV": -0.72, "largest_move_of_a_slab_atom_Å": 0.11, "wavenumbers_cm-1": "39 41 49 68 99 141 149 190 210 253 258 325 415 456 590 593 619 760 785 798 842 847 878 907 976 1020 1038 1047 1057 1068 1194 1219 1253 1298 1341 1361 1367 1392 1418 1441 1450 1465 2875 2927 2937 2988 3009 3123 3134 3139 3152", "poses_and_their_eV_above_it_on_the_structures_mesh": [["Al to 2 Al and 2 Co", 0.0], ["Al to 2 Al and 2 Co", 0.02]], "structure_Å": "Al1 0.00 0.00 1.80; C2 0.15 -3.65 3.80; H3 -0.27 -4.67 3.79; H4 0.73 -3.54 4.73; H5 0.85 -3.58 2.96; C6 -0.96 -2.61 3.70; H7 -1.56 -2.80 2.79; H8 -1.67 -2.74 4.55; C9 -0.48 -1.19 3.70; C10 -1.32 -0.03 3.63; H11 -2.41 -0.04 3.55; C12 -0.50 1.13 3.67; H13 -0.85 2.16 3.60; C14 0.86 0.71 3.72; H15 1.73 1.35 3.71; C16 0.87 -0.72 3.73; H17 1.76 -1.35 3.75; Al(s) -1.66 1.23 -0.08; Al(s) 1.74 -1.17 -0.07; Co(s) 0.83 1.15 -0.15; Co(s) -0.76 -1.10 -0.16"}, "run_times": ["a search for a fragment's poses with the learned potential PET-MAD (81 atoms): 832 s on 16 vCPUs (Intel Xeon).", "relaxations with a learned potential, and not DFT (81 atoms): 30 s on one shared H100.", "rev-vdW-DF2 relaxation of a slab, 5 runs (64 to 81 atoms): 17 to 149 s each on 16 vCPUs (AMD EPYC).", "rev-vdW-DF2 single point on a slab, with a search for lower electronic states, 3 runs (64 to 81 atoms): 11 to 337 s each on 16 vCPUs (AMD EPYC).", "r²SCAN+rVV10 single point on a slab, with a search for lower electronic states, 2 runs (64 to 81 atoms): 66 to 209 s each on 16 vCPUs (AMD EPYC, Intel Xeon).", "optB88-vdW single point on a slab, with a search for lower electronic states, 2 runs (64 to 81 atoms): 23 to 57 s each on 16 vCPUs (AMD EPYC, Intel Xeon).", "RPBE single point on a slab, with a search for lower electronic states, 2 runs (64 to 81 atoms): 18 to 81 s each on 16 vCPUs (AMD EPYC, Intel Xeon).", "rev-vdW-DF2 force constants of an adsorbate by finite differences in the DFT code, 3 runs (81 atoms): 276 to 632 s each on 16 vCPUs (AMD EPYC, Intel Xeon)."]}